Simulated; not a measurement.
{"formula": "ScHfGe", "space_group": "P4/nmm", "property": "Bader charges", "method": {"name": "r²SCAN, with Bader's analysis of the density", "program": "our DFT code", "known_error": "In our tests on over 100 crystals, our DFT code's and VASP's mean charges of an element differed by 0.01 e in the median, and by about 0.3 e at most, in perchlorates, where our DFT code's match a calculation with all the electrons."}, "notes": ["A Bader charge is not an oxidation state: in a salt it's usually smaller, and in an alloy it also counts how the atoms share the space.", "Our own script averages the atoms' charges, and gives any maximum of the density on a bond between two like atoms of a non-metal or metalloid to those atoms.", "Electrons between the atoms, as in an electride, count as an atom's unless the density has a maximum there.", "The values leave out spin–orbit coupling."], "values": {"mean_charges_e": {"Sc": 1.53, "Hf": 0.51, "Ge": -2.04}, "mean_basin_volumes_Å3": {"Sc": 12.5, "Hf": 18.5, "Ge": 30.4}}, "structure": {"origin_choice": 2, "cell": {"a": 4.054, "c": 7.473}, "sites": [["Sc", "2c", 0.25, 0.25, 0.3456], ["Hf", "2a", 0.75, 0.25, 0], ["Ge", "2c", 0.25, 0.25, 0.7238]], "relaxed_in": "r²SCAN", "starting_structure": "a calculated one from the Alexandria database"}, "ground_state": {"method": "r²SCAN", "program": "our DFT code", "energy_above_hull_meV_per_atom": 79, "magnetic_order": "none"}, "run_times": {"this_property": ["Our DFT code, r²SCAN single point with Bader charges (6 atoms, 720 k-points): 15 s on 4 vCPUs (AMD EPYC)."]}}